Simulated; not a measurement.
{"formula": "AlAsO4", "space_group": "I-4", "property": "point defect", "of": {"defect": "O vacancy"}, "method": {"name": "r²SCAN supercell at one k-point, searched from several starting structures in PBEsol, corrected for its size, and set against HSE06's band edges", "program": "VASP 6.6.1, with our DFT code for the band edges and the permittivity, and pydefect 0.10.1 for the correction", "known_error": "Seven anion vacancies' levels were 0.6 eV from measured ones on average; formation energies were 0.5 eV off for Schottky and Frenkel pairs, nearly all in halides, and a like calculation of neutral oxygen vacancies was 0.8 eV off."}, "notes": ["Charges from +2 to 0 were calculated, in a supercell of 48 atoms whose images lie 10.2 Å apart. There, at one mean-value k-point, away from Γ, VASP relaxed six defect structures with PBEsol, and then, with r²SCAN, the best at each charge that the defect held. A relaxation stops, often at its first step in the second functional, once it is predicted to gain under 4 meV more in the first or 8 meV in the second, and that gain is counted. One that runs out of steps may have up to 50 meV left. The size correction (after Kumagai and Oba) uses a static permittivity of 3.9 to 4.4 by axis.", "The remaining notes are on the crystal's structure and ground state.", "A real form can lie above another if it is made at high pressure or temperature. DFT can also misrank two forms, as r²SCAN puts rutile above anatase, and hcp Co above bcc.", "The gap in r²SCAN is typically 20 to 30% too narrow, by our tests."], "caution": "Some of these results are doubtful; see the notes after them.", "structure": {"cell": {"a": 5.088, "c": 7.556}, "sites": [["Al", "2a", 0, 0, 0], ["As", "2c", 0, 0.5, 0.25], ["O", "8g", 0.1268, 0.2587, 0.126]], "relaxed_in": "r²SCAN", "starting_structure": "a calculated one from the Materials Project"}, "values": {"stable_charges": null, "transition_levels": null, "formation_energy_with_fermi_level_at_valence_band_top_eV": null, "formation_energy_with_fermi_level_in_mid_gap_eV": null}, "ground_state": {"method": "r²SCAN", "program": "our DFT code", "energy_above_hull_meV_per_atom": 13, "magnetic_order": "none"}, "notes_on_the_results": {"notes": ["The band edges are HSE06's, by our DFT code, 6.6 eV apart. Aligned by the mean electrostatic potential, HSE06's valence-band top lies 0.88 eV below r²SCAN's, and its conduction-band bottom 0.38 eV above r²SCAN's, whose gap is 5.35 eV with the supercell's settings. Unless it is said below, a deep level stays put while those edges move, so its depth changes by that edge's shift.", "The defect's levels aren't settled, since at a charge of +2 the whole cell rearranged. Started from the same rearrangement, the perfect supercell gains nothing that matters in PBEsol, so the rearrangement is the defect's own, and reaches too far for this cell.", "The study goes on without counting those runs of the defect, so none of the numbers below is settled. That leaves no calculated state at a charge of +2, though one there may be stable. It may lie far lower, so any formation energy below may be far too high, and any charge beyond those that were calculated is a guess. As the Fermi level rises through the gap, the defect's charge goes from +1 to 0. (+1/0) lies 1.48 eV above the valence-band top and 5.13 eV below the conduction-band bottom.", "At a charge of +1, with one unpaired electron and 93% of the atoms' spin on one As and three O, its nearest As (at first 1.67 Å away) moves about 0.1 Å inwards, and its nearest Al (at first 1.75 Å away) moves about 0.5 Å outwards. At a charge of 0, its nearest As (at first 1.67 Å away) moves about 0.35 Å inwards, and its nearest Al (at first 1.75 Å away) moves by under 0.05 Å on average.", "Formation energy, not settled: 1.76 eV with the Fermi level in mid-gap (0.27 eV at the valence-band top and 1.76 eV at the conduction-band bottom), under the conditions of growth that favour the defect most, with a chemical potential, counted from the element at 0 K, of −1.49 eV for O, in equilibrium with solid AlAsO₃ from Alexandria. Under the conditions that favour it least, it costs 0.39 eV more.", "At a charge of +1 the defect can capture an electron from the conduction-band bottom, which frees 5.13 eV. Its luminescence isn't settled, since its levels aren't, so these numbers are only for information. The atoms then move, by 4.4 amu^½ Å in mass-weighted distance, and give 1.90 eV to phonons, so the emission peaks at 3.23 eV. Of that relaxation, 0.40 eV is the correction for the cell's size, mostly for the ions' polarisation beyond it. The motion and its forces are only those within the cell. By the forces that set off that motion, the phonons' mean energy is 58 meV, and so the Huang–Rhys factor is 32. That makes the band 0.78 eV wide at half its height in the cold, and 0.87 eV at 300 K. The two states' parabolas cross 1.4 eV up, which is the classical barrier to capture without light. Any error in HSE06's gap passes into these energies.", "At a charge of +2 at least one starting structure didn't settle, or rearranged the whole cell, and is left out. No run was made at a negative charge, since the search stops where PBEsol shows no level of the defect's own for more electrons, so such a state isn't ruled out.", "These further numbers aren't settled. A state at a charge of +2 isn't counted, since the whole cell rearranged. If it is counted, then by r²SCAN's own states, at +2, +1 and 0, (+2/0) lies 1.87 eV above the valence-band top.", "The remaining notes are on the crystal's structure and ground state.", "The crystal lies 13 meV per atom above another structure of this formula, a measured one (COD 9008401) in space group P3_221."]}, "run_times": {"this_property": ["Our DFT code, r²SCAN single point (6 atoms, 5×5×5 k-mesh): 5 s on 4 vCPUs (AMD EPYC).", "Our DFT code, HSE06 single point (6 atoms, 4×4×4 k-mesh): 8 s on 16 vCPUs (AMD EPYC).", "Our DFT code, r²SCAN single point with band energies (6 atoms, 6×6×6 k-mesh, bands at 4 k-points): 5 s on 4 vCPUs (AMD EPYC).", "Our DFT code, r²SCAN DFPT Γ-point phonons, permittivity and Born charges with their ground state (6 atoms, 5×5×5 k-mesh, further k-points of its own for the field's response): 10 s on 16 vCPUs (AMD EPYC).", "pydefect, finite-size charge corrections, 6 runs: 2 s each on 4 vCPUs (AMD EPYC), summing to 12 s.", "Its runs, timed or not, include those on the perfect crystal, and any on an element, but not those behind its hull of competing phases."]}}